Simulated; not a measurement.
{"formula": "Mn2ThO6", "space_group": "C2/m", "property": "refractive index and optical absorption", "method": {"name": "r²SCAN+U by independent particles, moved to HSE06's gap, without excitons, local fields, phonons or spin–orbit coupling", "program": "dft", "known_error": "We have no test on magnets, and in our tests on 54 other crystals with direct gaps over 1.2 eV, it missed the refractive index measured below the gap by 3% on average."}, "notes": ["In a magnet one shift for all transitions is crude, and those within an ion's own shell, which colour many such crystals, are missing.", "Spin–orbit coupling, which is left out, narrows the band gap by an estimated 0.05 eV, and may move the onsets by as much.", "The onsets share the error of HSE06's gap. In our tests on 44 magnetic insulators of 3d metals, HSE06 missed the measured gap, mostly an edge of absorption, by 0.7 eV on average, and was usually too wide.", "The remaining notes are on the crystal's structure and ground state.", "In our tests on oxides, the gap in r²SCAN with a U missed measured ones by 0.5 eV on average, and was about as often too wide as too narrow.", "r²SCAN+U can choose the wrong magnetic order, or give one to a crystal that really has none."], "caution": "The crystal's structure or ground state is in some doubt; see the notes after the results.", "structure": {"cell": {"a": 9.475, "b": 3.787, "c": 7.006, "beta": 118.75}, "sites": [["Mn", "4i", 0.1714, 0, 0.585], ["Th", "2a", 0, 0, 0], ["O", "4i", 0.0227, 0, 0.6834], ["O", "4i", 0.289, 0, 0.4208], ["O", "4i", 0.3395, 0, 0.8693]], "relaxed_in": "r²SCAN+U (U = 1.7 eV on Mn)", "starting_structure": "a calculated one from the Open Quantum Materials Database"}, "values": {"refractive_index_at_long_wavelengths": 2.42, "electronic_permittivity": 5.84, "refractive_index_at_589_nm": 2.75, "refractive_index_at_589_nm_by_polarisation": {"at 15° from c": 2.44, "at 44° from a": 2.49, "along b": 3.25}, "birefringence_at_long_wavelengths": 0.268, "birefringence_at_589_nm": 0.807, "abbe_number": null, "onset_of_direct_absorption_at_1_per_μm_eV": 2.22, "onset_above_band_gap_eV": 0.02, "onset_of_direct_absorption_at_10_per_μm_eV": 2.4, "direct_absorption_at_589_nm_per_μm": 0, "efficiency_of_an_ideal_solar_cell_0.5_μm_thick_by_direct_absorption_percent": 18.0}, "ground_state": {"method": "r²SCAN+U", "program": "dft", "energy_above_hull_meV_per_atom": 72, "magnetic_order": "antiferromagnetic"}, "notes_on_the_results": {"notes": ["Every transition is moved up by 1.07 eV, which makes the least direct gap 2.22 eV, as in HSE06. That is also its band gap, to within 0.02 eV.", "The transition across r²SCAN+U's least direct gap is weak: its Kane energy 2|p|²/m is 0.67 eV, as a mean over polarisations. The first transition at that point whose mean Kane energy is 1 eV or more lies 0.92 eV higher.", "Some polarisation reaches 1 per μm at 2.22 eV, and at 2.75 eV all of them do, a spread of 0.54 eV. The first polarisation lies along b and the last at 27° from a, 90° apart.", "Up to 9 eV, the mean ε₂, smoothed by 0.1 eV, has peaks of 2.4 at 2.5 eV, 3.8 at 3.2 eV and 7.5 at 5.2 eV.", "The mean index doesn't rise from 656 nm to 486, where it is 2.63 and 2.59, so it has no Abbe number.", "Sunlight (AM1.5G) offers 10.6 mA/cm² above the band gap of 2.20 eV, of which a film 500 nm thick on a mirror, with no reflection at its front, absorbs 10.3. With only the radiative loss of a perfect absorber with that gap, a film's efficiency would be 18.0%.", "The remaining notes are on the crystal's structure and ground state.", "The crystal lies 72 meV per atom above another structure of this formula, one from our own calculations in space group P-31m."]}, "run_times": {"this_property": ["HSE06 single point with band energies (18 atoms, 36 k-points, bands at 7 k-points, spin-polarised): 62 s on 16 vCPUs (Intel Xeon).", "r²SCAN+U single point with independent-particle optics (18 atoms, 192 k-points, 96-point k-mesh for the optics, 172 bands, k·p interpolation between the k-points, spin-polarised): 2.0 min on 16 vCPUs (Intel Xeon).", "r²SCAN+U single point with independent-particle optics (18 atoms, 192 k-points, 1 k-point for the optics, 67 empty bands, spin-polarised): 45 s on 16 vCPUs (Intel Xeon).", "Together these used 61 vCPU-minutes."]}}